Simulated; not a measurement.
{"formula": "LaMoRuP2", "space_group": "I-4m2", "property": "electric field gradients and quadrupole couplings", "method": {"name": "r²SCAN", "program": "dft", "known_error": "In our tests on 74 crystals, 83 quadrupole couplings of various elements lay typically 10% from the measured ones, and within 25% four times in five, though small ones can be far off."}, "notes": ["The gradients are for atoms at rest. Vzz is the tensor's principal value of largest size. A coupling is the size of eQVzz/h, for the isotope's tabulated quadrupole moment Q (Stone, IAEA, INDC(NDS)-0833, 2021)."], "caution": "Some of these results are doubtful; see the notes after them.", "structure": {"cell": {"a": 4.178, "c": 10.416}, "sites": [["La", "2a", 0, 0, 0], ["Mo", "2c", 0, 0.5, 0.25], ["Ru", "2d", 0, 0.5, 0.75], ["P", "4e", 0, 0, 0.3551]], "relaxed_in": "r²SCAN", "starting_structure": "a calculated one from the Alexandria database"}, "values": {"sites": {"La": {"Vzz_1e21_V_per_m2": -11.0, "asymmetry": 0.0, "Vzz_axis": "along c (towards a neighbouring P)", "isotope": "139La", "quadrupole_coupling_size_MHz": 54.9, "highest_NQR_line_MHz": 11.8}, "Mo": {"Vzz_1e21_V_per_m2": 9.73, "asymmetry": 0.0, "isotope": "95Mo", "quadrupole_coupling_size_MHz": 5.18, "highest_NQR_line_MHz": 1.55}, "Ru": {"Vzz_1e21_V_per_m2": 8.77, "asymmetry": 0.0, "isotope": "101Ru", "quadrupole_coupling_size_MHz": 97.5, "highest_NQR_line_MHz": 29.3}, "P": {"Vzz_1e21_V_per_m2": -4.19, "asymmetry": 0.9}}}, "ground_state": {"method": "r²SCAN", "program": "dft", "energy_above_hull_meV_per_atom": 123, "magnetic_order": "none"}, "notes_on_the_results": {"notes": ["At Mo, Ru and P, a coarser mesh of k-points may change the gradient by up to a quarter, or by 0.04 × 10²¹ V/m² where it is small.", "Where the asymmetry is near 1, Vzz's sign and axis say little."]}, "run_times": {"this_property": ["r²SCAN single point with electric field gradients, 2 runs (5 atoms): 33 s (2,025 k-points) and 66 s (4,608 k-points) on 4 vCPUs (Intel Xeon)."]}}